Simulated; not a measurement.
{"step": "HCOOH* → CHOH* + O*", "covered_by": "acac*, 5 in the cell, or 3.1 a nm²", "abbreviations": {"acac": "acetylacetonate, C5H7O2"}, "face": "Ir(111)", "about": "Part of a network of reactions for the thermal atomic layer deposition of Ir on itself. The slab was cut from the crystal at rev-vdW-DF2's lattice (a = 3.859 Å), and is 11.1 Å thick, with its lowest 67% of atoms held. In rev-vdW-DF2's tests of this slab with Cl, CO and an adatom, a finer k-mesh than the energies' moved an energy of adsorption by up to 0.02 eV (1.0%), a wider cell (where the site was the same) by 0.05 eV (2.3%), and more held layers by 0.06 eV (2.9%), where the percentages are of those energies' mean size.", "method": "Plane-wave PAW DFT in our DFT code. rev-vdW-DF2 made the structures and vibrations, from starts that learned potentials proposed, and r²SCAN+rVV10, optB88-vdW and RPBE are single points on those structures. optB88-vdW is close kin to rev-vdW-DF2, so their agreement shows little. RPBE has no dispersion, so it binds large fragments too weakly, to the slab and to each other. A star marks what is adsorbed. Energies are electronic, with no zero-point energy unless they say so. PET-MAD ran with D3 dispersion. The slab is Ir150, with its lowest 100 atoms held, in a cell of 1.61 nm² by 30 Å, with a dipole correction. Its k-mesh is 2×2 shifted for structures and 3×3 shifted for energies, which are extrapolated from a Gaussian smearing of 0.2 eV. Each energy had a search for lower electronic states. rev-vdW-DF2's also tested for a magnet, and the other methods have spin only where it found one. In a bond or a structure the slab's atoms are marked (s) and the layer's (l), and z is from the slab's highest atom under the layer alone. Atoms count as bonded within 1.22 times the sum of their covalent radii plus 0.1 Å, and hollows of different stacking aren't told apart. Wavenumbers are with the slab held still, so by the reduced mass the stretch of a bond to one of its atoms is too low, by up to about half where that atom is much the lighter. The layer is held still too, so the stretch of a heavy atom's bond to one of its light atoms can be several times too low. The layer's copies are spectators, and whatever the equation names is added to them. Every structure has that same count, which stay whole on the slab but are arranged anew, and its energy is taken against the layer alone, as its own search arranged it, which needn't be the lowest way. What is added can squeeze the spectators into the rest of a small cell, which can cost more than on a wide face at this coverage. Only a metal atom that is added, bare or in a complex, may bond to spectators, and not if one of its ligands is their like. Any other bond to one counts as another species, and so as another step. Whether such a layer would form, or last at a process's temperature, isn't tested here. Each reactant and product is at its lowest found, in a cell of its own with the whole layer.", "the_layer_alone_in_rev-vdW-DF2": {"copies_by_their_bonds": {"C to 1 Ir; O to 1 Ir (×2)": 3, "C to 1 Ir (×2); O to 1 Ir (×2)": 2}}, "search": "The learned potential PET-MAD began 18 scans and 40 guesses with the bonds half made, tried tops in 64 further arrangements of the spectators, and refined the lowest. DFT tried 2 of its lowest paths, and a lower one may exist. Moves between sites, of the spectators too, are taken to be faster than the step.", "known_errors": ["Against 15 barriers of small molecules on Ru, Rh, Ir and NiAl, derived from measurements (three are those of functionals that match molecular beams, one of them RPBE), the mean absolute error was 0.41 eV (46% of the mean size) in rev-vdW-DF2, 0.50 (55%) in r²SCAN+rVV10, 0.35 (39%) in optB88-vdW and 0.16 (18%) in RPBE. On average rev-vdW-DF2 put the 7 from the gas 0.56 eV (77%) too low, the 5 splittings on the surface 0.29 eV (31%) too low and the 3 recombinations 0.28 eV (22%) too high. In rev-vdW-DF2, 29 differences between them of over 0.2 eV (0.87 on average) were 58% off, and 86% had the right sign. So rev-vdW-DF2 missed our pass mark (0.2 eV and 25%, with differences under 50% off and 85% right in sign). RPBE met it. Trends between faces are barely tested. No measured case had a halogen, a precursor or a large ligand, or was on Mo or a silicide.", "That check is of clean faces. Among spectators only two values were checked, water's binding among O on Ru and CO's barrier to burning among O on Rh (with 0.44 of a layer, against the measured 0.5), and the mean absolute error was 0.18 eV (20% of the mean size) in rev-vdW-DF2, 0.33 (37%) in r²SCAN+rVV10, 0.18 (21%) in optB88-vdW and 0.27 (30%) in RPBE. These are too few for a pass.", "A lower arrangement may exist. A fragment that is no step's reactant has seldom had such a start.", "Of 161 random states and tops on covered faces, a search twice as long from another seed found one lower by over 0.1 eV for 29 (18%), by 1.12 eV at most, and only a higher one for 25. It found one for 1 of the 2 that had none.", "In 14 random cases with no spin in the narrower cells, VASP's r²SCAN+rVV10 gave the saddles' heights over their two ends within 0.008 eV of this program's on average (1.0% of their mean size), and 0.04 eV at worst."], "outcome": "The top is a saddle that was converged on DFT's forces, with a negative curvature along its mode. DFT relaxations from its two sides gave the structures before and after it. Those could stop at 0.05 eV/Å, so either may be a shelf and no true minimum.", "top_above_the_reactants_eV": {"covered": {"r²SCAN+rVV10": 1.56, "optB88-vdW": 1.85, "RPBE": 3.08}, "clean": {"rev-vdW-DF2": 0.9, "r²SCAN+rVV10": 0.94, "optB88-vdW": 0.92, "RPBE": 1.16}}, "top_above_the_free_molecule_eV": {"covered": {"r²SCAN+rVV10": 0.82, "optB88-vdW": 1.11, "RPBE": 2.77, "signs": "agree"}, "clean": {"rev-vdW-DF2": 0.16, "r²SCAN+rVV10": -0.02, "optB88-vdW": 0.17, "RPBE": 1.1}}, "top_above_the_products_eV": {"covered": {"r²SCAN+rVV10": 0.6, "optB88-vdW": 0.67, "RPBE": 0.79}, "clean": {"rev-vdW-DF2": 0.76, "r²SCAN+rVV10": 0.84, "optB88-vdW": 0.76, "RPBE": 0.84}}, "reaction_energy_eV": {"covered": {"rev-vdW-DF2": 1.19, "r²SCAN+rVV10": 0.96, "optB88-vdW": 1.19, "RPBE": 2.29, "range": "1.33 eV, 94% of their mean size (0.23 eV without RPBE)", "signs": "agree"}, "clean": {"rev-vdW-DF2": 0.15, "r²SCAN+rVV10": 0.1, "optB88-vdW": 0.16, "RPBE": 0.32}}, "rise_of_the_top_from_the_clean_face_eV": {"r²SCAN+rVV10": 0.84, "optB88-vdW": 0.95, "RPBE": 1.67, "signs": "agree"}, "rates": {"about": "By transition-state theory, at kT/h over the highest in free energy of the top and the two sides, with no tunnelling, diffusion or count of equivalent paths. Where two fragments meet, a constant is per site, and is to be multiplied by both coverages. The adsorbate's atoms vibrate harmonically on a rigid slab, with imaginary modes and those under 50 cm⁻¹ raised to that, which understates the entropy of what is loosely bound. They leave out the layer's own vibrations and the entropy of its arrangements.", "°C": [200, 300, 400], "forward": {"rev-vdW-DF2_zero_point_change_to_the_top_eV": -0.04, "rev-vdW-DF2_prefactor_over_the_top_at_300_°C_per_s": "3.9e+10", "log10_rate_constant_per_s": {"rev-vdW-DF2": [-7.8, -4.6, -2.4], "r²SCAN+rVV10": [-5.6, -2.8, -0.8], "optB88-vdW": [-8.7, -5.4, -3.0], "RPBE": [-21.7, -16.1, -12.2], "range": [16.1, 13.3, 11.4], "range_without_RPBE": [3.1, 2.6, 2.2]}}, "backward": {"rev-vdW-DF2_zero_point_change_to_the_top_eV": -0.01, "rev-vdW-DF2_prefactor_over_the_top_at_300_°C_per_s": "5.5e+12", "log10_rate_constant_per_s": {"rev-vdW-DF2": [6.6, 7.7, 8.4], "r²SCAN+rVV10": [6.4, 7.5, 8.3], "optB88-vdW": [5.7, 6.9, 7.8], "RPBE": [4.4, 5.9, 6.9], "range": [2.2, 1.8, 1.5], "range_without_RPBE": [0.9, 0.8, 0.6]}}, "from_the_gas": {"about": "Of an ideal gas that is trapped at every collision, and then either leaves or takes this step, on 15 sites a nm². It assumes a free way to where the path begins, which may be a ready hole in the layer, so the real chance may be orders of magnitude lower.", "collisions_per_site_and_s_at_10_Pa": [12000.0, 11000.0, 10000.0], "log10_chance_per_collision_if_the_way_in_is_free": {"rev-vdW-DF2": [-17.1, -15.0, -13.5], "r²SCAN+rVV10": [-14.2, -12.6, -11.4], "optB88-vdW": [-17.3, -15.1, -13.6], "RPBE": [-34.9, -29.7, -26.0], "range": [20.7, 17.1, 14.6], "range_without_RPBE": [3.1, 2.5, 2.2]}}}, "in_rev-vdW-DF2": {"apart": {"HCOOH*": "it lies clear of the slab", "CHOH*": "C to 2 Ir", "O*": "O to 3 Ir"}, "along_the_path": {"before": {"eV_against_the_top_on_the_structures_mesh": -0.73, "parting_O1–C2_Å": 1.38, "bonded": "O to 1 Ir; C to 1 Ir"}, "top": {"eV_against_the_top_on_the_structures_mesh": 0.0, "parting_O1–C2_Å": 2.14, "bonded": "O to 2 Ir; C to 1 Ir"}, "after": {"eV_against_the_top_on_the_structures_mesh": -0.36, "parting_O1–C2_Å": 2.97, "bonded": "O to 3 Ir; C to 1 Ir"}}, "at_the_top": {"bonds_to_the_slab_Å": {"O1–Ir(s)": [2.05, 2.08], "C2–Ir(s)": [1.96]}, "own_bonds_Å": {"C2–H3": 1.1, "C2–O4": 1.31, "O4–H5": 1.02}, "bader_charge_e": -0.68, "bader_charges_e": {"O1": -0.82, "C2": 0.63, "H3": 0.04, "O4": -1.16, "H5": 0.62}, "work_function_eV": {"the_layer_alone": 3.24, "with_it": 3.25}, "wavenumbers_cm-1": "276i 192 229 267 345 361 480 620 837 1064 1256 1276 1432 2668 2976", "to_the_nearest_spectators_Å": ["H5–O(l) 1.52", "H3–H(l) 2.25", "O1–H(l) 2.27"], "structure_Å": "O1 0.00 0.00 1.46; C2 1.72 1.18 1.93; H3 1.01 1.93 2.31; O4 2.26 0.51 2.92; H5 2.97 -0.14 2.58; Ir(s) -0.51 1.19 -0.13; Ir(s) 0.82 -1.10 -0.12; Ir(s) 2.25 1.25 0.04; O(l) 4.06 -1.06 2.08; H(l) -0.06 3.22 3.82; H(l) -1.41 -0.59 3.13"}}, "notes": ["HCOOH* is bound differently on the clean face (O to 1 Ir), so the two faces' values are of unlike states.", "Some of the clean face's values are from a cell of another width."], "run_times": ["a search for a fragment's layers with the learned potential PET-MAD (276 atoms): 7,503 s on 16 vCPUs (AMD EPYC).", "anneals by molecular dynamics, and relaxations with a learned potential, and not DFT (220 atoms): 168 s on one shared H100.", "relaxations with a learned potential, and not DFT (220 atoms): 5 s on one shared H100.", "rev-vdW-DF2 relaxation of a slab in our DFT code, 5 runs (220 atoms): 433 to 1,259 s each on 16 vCPUs (AMD EPYC).", "a run of our DFT code that needed more memory (220 atoms): 724 s on 32 vCPUs (AMD EPYC).", "rev-vdW-DF2 single point on a slab in our DFT code, with a search for lower electronic states (220 atoms): 925 s on 60 vCPUs (Intel Xeon).", "a search for a fragment's poses with the learned potential PET-MAD (155 atoms): 1,364 s on 16 vCPUs (AMD EPYC).", "a search for a step's saddles with the learned potential PET-MAD, 2 runs (155 to 225 atoms): 1,878 to 5,636 s each on 16 vCPUs (AMD EPYC, Intel Xeon).", "a search for a fragment's poses among spectators with the learned potential PET-MAD (225 atoms): 2,073 s on 16 vCPUs (AMD EPYC).", "rev-vdW-DF2 search for a saddle and its ends in our DFT code, with the learned potential PET-MAD choosing the steps (225 atoms): 3,180 s on 16 vCPUs (AMD EPYC).", "rev-vdW-DF2 single point on a slab in our DFT code, with a search for lower electronic states, 2 runs (220 to 225 atoms): 1,432 to 3,268 s each on 32 vCPUs (AMD EPYC, Intel Xeon).", "r²SCAN+rVV10 single point on a slab in our DFT code, with a search for lower electronic states, 2 runs (220 to 225 atoms): 532 to 701 s each on 32 vCPUs (AMD EPYC).", "optB88-vdW single point on a slab in our DFT code, with a search for lower electronic states, 2 runs (220 to 225 atoms): 145 to 193 s each on 32 vCPUs (AMD EPYC, Intel Xeon).", "RPBE single point on a slab in our DFT code, with a search for lower electronic states, 2 runs (220 to 225 atoms): 128 to 210 s each on 32 vCPUs (AMD EPYC).", "rev-vdW-DF2 single point on a slab in our DFT code, with a search for lower electronic states (220 atoms): 176 s on 16 vCPUs (AMD EPYC).", "rev-vdW-DF2 force constants of an adsorbate by finite differences in our DFT code (225 atoms): 4,760 s on 16 vCPUs (Intel Xeon)."]}